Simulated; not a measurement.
{"formula": "CaEu2Ag3Pb3", "space_group": "P-6m2", "property": "relaxed structure and formation energy", "method": {"name": "r²SCAN", "program": "our DFT code", "known_error": "On alloys and other crystals with few anions or none in our tests, it missed measured formation enthalpies by 0.05 eV per atom and volumes by 1.5% on average. Its competing phases and elements may have used any of our builds. Put on one zero, their energies agreed within 0.13 meV per atom in nine of ten, but about one magnetic run in fifty ended in another state."}, "notes": ["A learned potential took the relaxation's first steps, and DFT finished it. No distortion of lower symmetry was looked for, except any that an order of spins or orbitals brings, so the crystal may be unstable against one.", "The hull is built from a list of measured and predicted phases of these elements, in the same method. Most of those were relaxed by a learned potential and then loosely by DFT, which in a few left the potential's cell as it was.", "In our tests the cohesive energies of 22 transition metals missed by 0.4 eV per atom on average, and a compound carries its elements' errors in proportion.", "Without spin–orbit coupling, which lowers free atoms of Tl, Pb, Bi and Po, the cohesive energy is too high.", "The states at the Fermi level are averaged over about 0.1 eV.", "A label such as Ag1 counts that element's sites, in the structure's order.", "Our list of phases has no other structure of this formula, so none was compared.", "r²SCAN puts Eu's filled 4f levels too high, which narrows the gap of a compound of divalent Eu or closes it, and its volume can be 5% too small.", "A non-collinear magnetic order, of which none was calculated, may be lower.", "r²SCAN can choose the wrong magnetic order in a metal."], "values": {"formation_energy_eV_per_atom": -0.494, "energy_above_hull_meV_per_atom": 0, "cohesive_energy_eV_per_atom": 3.11, "band_gap_eV": 0.0, "states_at_fermi_level_per_eV_per_atom": 0.52, "unenhanced_sommerfeld_coefficient_mJ_per_K2_per_mol_of_atoms": 1.23, "density_g_per_cm3": 8.9, "volume_Å3_per_atom": 26.73, "magnetic_order": "antiferromagnetic", "kind_of_order_is_decided_in_this_method": true, "net_moment_μB_per_formula_unit": 0.0, "formation_energy_with_spin_orbit_eV_per_atom": -0.509, "band_gap_with_spin_orbit_eV": 0.0, "states_at_fermi_level_with_spin_orbit_per_eV_per_atom": null, "dimensions_of_bonding": 3, "is_polar": false, "nearest_neighbours_Å": {"Ag–Pb": 2.85, "Ca–Pb": 3.3, "Eu–Ag": 3.32}, "neighbours": {"Ca": "6 Pb at 3.30 Å, 6 Ag at 3.52 Å and 2 Eu at 3.77 Å", "Eu": "6 Ag (3 at 3.32 and 3 at 3.44 Å), 6 Pb (3 at 3.44 and 3 at 3.55 Å), 1 Ca at 3.77 Å and 1 Eu at 3.86 Å", "Ag1": "3 Pb at 2.85 Å and 6 Eu at 3.44 Å", "Ag2": "4 Pb (3 at 2.88 and 1 at 3.63 Å), 3 Eu at 3.32 Å and 3 Ca at 3.52 Å", "Pb1": "5 Ag (3 at 2.85 and 2 at 3.63 Å) and 6 Eu at 3.44 Å", "Pb2": "3 Ag at 2.88 Å, 3 Ca at 3.30 Å, 1 Pb at 3.32 Å and 3 Eu at 3.55 Å"}, "lowest_mixture_of_other_formulas": [{"formula": "EuAgPb", "space_group": "P-6m2", "share_of_atoms": 0.667, "formation_energy_eV_per_atom": -0.506, "structure_is_by_analogy": true}, {"formula": "CaAgPb", "space_group": "P-6m2", "share_of_atoms": 0.333, "formation_energy_eV_per_atom": -0.472, "structure_is_from": "the Materials Project"}], "energy_above_that_mixture_meV_per_atom": 0}, "structure": {"cell": {"a": 4.933, "c": 11.412}, "sites": [["Ca", "1a", 0, 0, 0], ["Eu", "2g", 0, 0, 0.3307], ["Ag", "1d", "1/3", "2/3", 0.5], ["Ag", "2i", "2/3", "1/3", 0.1816], ["Pb", "1f", "2/3", "1/3", 0.5], ["Pb", "2h", "1/3", "2/3", 0.1456]], "relaxed_in": "r²SCAN", "before_relaxation": {"source": "a calculated one, made by putting other elements into a structure from the Materials Project or the Crystallography Open Database and relaxing it with the learned potential PET-OMat", "space_group": "P-6m2", "cell": {"a": 5.019, "c": 11.255}, "sites": [["Ca", "1a", 0, 0, 0], ["Eu", "2g", 0, 0, 0.3309], ["Ag", "1d", "1/3", "2/3", 0.5], ["Ag", "2i", "2/3", "1/3", 0.184], ["Pb", "1f", "2/3", "1/3", 0.5], ["Pb", "2h", "1/3", "2/3", 0.1488]]}}, "notes_on_the_results": {"notes": ["The values with spin–orbit coupling rest on a further run, with no atom moved and the spins started along c. All the others leave it out. In our tests on six compounds, our DFT code and VASP differed by 0.01 eV per atom on average in the coupling's effect on the formation energy. The states vary steeply with energy near the Fermi level, so their average can be far from the density at that level itself.", "The formation energy is relative to fcc Ca, distorted bcc Eu (antiferromagnetic in r²SCAN), fcc Ag and fcc Pb."]}, "run_times": {"relaxation_and_ground_state": ["The learned potential PET-OMat, first guess at the structure, which DFT may not use (9 atoms): 8 s on 4 vCPUs (AMD EPYC).", "Our DFT code, r²SCAN single point, 4 runs (9 atoms, spin-polarised): from 10 s (50 k-points) to 33 s (500 k-points) on 4 vCPUs (AMD EPYC), summing to 81 s.", "Our DFT code, r²SCAN single point, 7 runs (18 atoms, spin-polarised): from 11 s (128 k-points, light settings) to 34 s (250 k-points) on 16 vCPUs, summing to 2.5 min.", "Our DFT code, r²SCAN relaxation (9 atoms, 256 k-points, spin-polarised, 6 steps): 20 s on 16 vCPUs (Intel Xeon).", "Our DFT code, r²SCAN single point with band energies (18 atoms, 250 k-points, bands at 120 k-points, spin-polarised): 1.7 min on 16 vCPUs (Intel Xeon).", "Our DFT code, r²SCAN single point with density of states (18 atoms, 54 k-points, 432-point k-mesh for the density of states, spin-polarised): 39 s on 16 vCPUs (AMD EPYC).", "Our DFT code, r²SCAN+SOC single point with density of states (18 atoms, 54 k-points, 432-point k-mesh for the density of states): 1.7 min on 16 vCPUs (AMD EPYC).", "Together these used 2.0 vCPU-hours."]}}